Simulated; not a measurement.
{"formula": "ZnAlON", "space_group": "Pmc2_1", "property": "point defect", "of": {"defect": "C on N's site"}, "method": {"name": "DD-RSH-CAM supercell at one k-point, with the atoms held where r²SCAN left them after a search in PBEsol, and corrected for its size", "program": "VASP 6.6.1, with our DFT code for the band gap and the permittivities, and pydefect 0.10.1 for the correction", "known_error": "Four deep acceptors' levels were 0.4 to 1.2 eV deeper than measured."}, "notes": ["Charges from +1 to −1 were calculated, in a supercell of 64 atoms whose images lie 9.8 Å apart. There, at one mean-value k-point, away from Γ, VASP relaxed nine defect structures with PBEsol, and then, with r²SCAN, the best at each charge that the defect held. A relaxation stops, often at its first step in the second functional, once it is predicted to gain under 4 meV more in the first or 8 meV in the second, and that gain is counted. One that runs out of steps may have up to 50 meV left. The size correction (after Kumagai and Oba) uses a static permittivity of 8.4 to 10.0 by axis.", "VASP then ran DD-RSH-CAM on four of the defect's structures and on the perfect cell, with the atoms held. Those are the states that were stable in r²SCAN or might become so, and the hybrid hasn't tested any other charge. The valence-band top is the perfect cell's highest level, moved by r²SCAN's step from its k-point to the true top, and the gap of 4.5 eV is DD-RSH-CAM's by our DFT code. DD-RSH-CAM's share of exact exchange falls from 100% at short range to 24% at long range, which is the inverse of the crystal's electronic permittivity, and is half way between at 0.3 Å.", "Each charge's spin was chosen at a k-point that splits degenerate levels, and in PBEsol unless another came close there, so a higher one may be the true one. Only the nearest neighbours are listed, so longer bonds may be left out.", "In our tests on nine oxides of Zn, Cd or main-group metals, DD-RSH-CAM's gap was always wider than the measured one, by 0.7 eV on average. So this gap may be too wide, and levels may lie nearer one edge or both than is given.", "The remaining notes are on the crystal's structure and ground state.", "The gap of an oxide of Zn, Cd, In or tetravalent Sn in r²SCAN is often half the real one."], "structure": {"cell": {"a": 3.146, "b": 5.514, "c": 5.084}, "sites": [["Zn", "2a", 0, 0.1504, 0], ["Al", "2b", 0.5, 0.3352, 0.4872], ["O", "2b", 0.5, 0.3609, 0.8456], ["N", "2a", 0, 0.1899, 0.3849]], "relaxed_in": "r²SCAN", "starting_structure": "a calculated one from the Open Quantum Materials Database"}, "values": {"host_band_gap_eV": 4.46, "stable_charges": [1, 0, -1], "transition_levels": [{"charges": "+1/0", "above_valence_band_eV": 1.41, "below_conduction_band_eV": 3.05}, {"charges": "0/-1", "above_valence_band_eV": 2.41, "below_conduction_band_eV": 2.05}]}, "ground_state": {"method": "r²SCAN", "program": "our DFT code", "energy_above_hull_meV_per_atom": 0, "magnetic_order": "none"}, "notes_on_the_results": {"notes": ["As the Fermi level rises through the gap, the defect's charge goes from +1 to 0, then −1. (+1/0) lies 1.41 eV above the valence-band top and 3.05 eV below the conduction-band bottom. (0/−1) lies 2.41 eV above the valence-band top and 2.05 eV below the conduction-band bottom.", "Counting from the valence-band top, the study from r²SCAN's energies, in HSE06's gap of 3.4 eV, has (+1/0) at 0.87 eV; (0/−1) at 1.85 eV. That puts (+1/0) 2.57 eV and (0/−1) 1.60 eV below HSE06's conduction-band bottom.", "At a charge of −1, it has 2 Al at 1.87 Å and 2 Zn at 1.93 Å, where N had 2 Al at 1.84 Å and 2 Zn at 1.97 Å. At a charge of 0, with one unpaired electron and 47% of the atoms' spin on one C, it has 2 Al at 1.91 Å and 2 Zn at 1.96 to 2.04 Å, where N had 2 Al at 1.84 Å and 2 Zn at 1.97 Å. At a charge of +1, with two unpaired electrons and 51% of the atoms' spin on one C, it has 2 Al at 1.97 Å and 2 Zn at 2.07 Å, where N had 2 Al at 1.84 Å and 2 Zn at 1.97 Å."]}, "run_times": {"this_property": ["Our DFT code, r²SCAN DFPT permittivity and Born charges with their ground state (8 atoms, 168 k-points, further k-points of its own for the field's response): 9 s on 16 vCPUs (AMD EPYC).", "Our DFT code, RPA@r²SCAN dielectric matrix at one q-point with its ground state (8 atoms, 4 k-points, 792 empty bands, 150 eV screening cutoff): 19 s on 4 vCPUs (AMD EPYC).", "Our DFT code, DD-RSH-CAM single point (8 atoms, 108 k-points): 30 s on 16 vCPUs (AMD EPYC).", "Our DFT code, DD-RSH-CAM's screened stand-in single point with band energies (8 atoms, 108 k-points, bands at 4 k-points): 52 s on 16 vCPUs (AMD EPYC).", "Our DFT code, r²SCAN single point (8 atoms, 108 k-points): 6 s on 4 vCPUs (AMD EPYC).", "Our DFT code, HSE06 single point with band energies (8 atoms, 108 k-points, bands at 4 k-points): 34 s on 16 vCPUs (AMD EPYC).", "Our DFT code, r²SCAN single point with band energies (8 atoms, 250 k-points, bands at 4 k-points): 9 s on 4 vCPUs (AMD EPYC).", "Our DFT code, r²SCAN DFPT Γ-point phonons, permittivity and Born charges with their ground state (8 atoms, 168 k-points, further k-points of its own for the field's response): 18 s on 16 vCPUs (AMD EPYC).", "pydefect, finite-size charge corrections, 16 runs: 1 to 3 s each on 4 vCPUs (AMD EPYC), summing to 36 s.", "Its runs, timed or not, include those on the perfect crystal, and the semilocal search for the defect's structures."]}}